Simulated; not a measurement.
{"formula": "SrMnOS", "space_group": "Pnma", "property": "magnetic ordering temperature, exchange couplings and magnons", "method": {"name": "r²SCAN fit to collinear orders' energies, with a classical Monte Carlo", "program": "The DFT code and UppASD 6.0.2", "known_error": "On insulators in our tests, it came within a quarter of the measured ordering temperature for 8 of 17, and was mostly too high."}, "notes": ["The couplings are from the energies of collinear orders, with the relaxed crystal held. 15 runs were made, in cells of up to 32 atoms. The k-meshes have 18 to 30 points.", "The Curie–Weiss temperature is much rougher than an ordering temperature, and can have the wrong sign where couplings compete.", "A coupling's neighbours are the number of such pairs that an atom of its first site has, on average.", "With the same couplings, quantum spins S would have mean-field and Curie–Weiss temperatures (S + 1)/S times as large as these classical ones.", "For Cr, Mn, Fe and Ni, r²SCAN's couplings are about 1.2 to 2.2 times too strong (judging by Alaei et al., arXiv:2504.15764). Classical spins order too low, which partly hides that in the temperature.", "The remaining notes are on the crystal's structure and ground state.", "r²SCAN can choose the wrong magnetic order, or give one to a crystal that really has none."], "caution": "Some of these results are doubtful; see the notes after them.", "values": {"neel_temperature_K": 223, "mean_field_temperature_K": 560, "curie_weiss_temperature_K": -607, "model_keeps_the_order": true, "magnon_bandwidth_meV": 58, "fastest_magnon_speed_km_per_s": 20, "mean_spins_with_what_they_induce_μB": {"Mn": 5.0}, "chief_couplings": [{"pair": "Mn–Mn", "distance_Å": 3.46, "neighbours": 2, "spins": "opposed", "J_meV": -46.8}, {"pair": "Mn–Mn", "distance_Å": 3.96, "neighbours": 2, "spins": "opposed", "J_meV": -27.6}, {"pair": "Mn–Mn", "distance_Å": 5.26, "neighbours": 4, "spins": "parallel", "J_meV": -0.6}, {"pair": "Mn–Mn", "distance_Å": 5.81, "neighbours": 2, "spins": "half opposed", "J_meV": -0.7}, {"pair": "Mn–Mn", "distance_Å": 6.01, "neighbours": 2, "spins": "parallel", "J_meV": -1.0}, {"pair": "Mn–Mn", "distance_Å": 6.71, "neighbours": 2, "spins": "half opposed", "J_meV": -0.36}, {"pair": "Mn–Mn", "distance_Å": 7.11, "neighbours": 4, "spins": "half opposed", "J_meV": -0.39}]}, "structure": {"cell": {"a": 6.007, "b": 3.962, "c": 13.535}, "sites": [["Sr", "4c", 0.2513, 0.25, 0.0924], ["Mn", "4c", 0.3284, 0.25, 0.8132], ["O", "4c", 0.1601, 0.25, 0.6896], ["S", "4c", 0.2548, 0.25, 0.4156]], "relaxed_in": "r²SCAN", "starting_structure": "a calculated one from the Open Quantum Materials Database"}, "ground_state": {"method": "r²SCAN", "program": "dft", "energy_above_hull_meV_per_atom": 4, "magnetic_order": "antiferromagnetic"}, "notes_on_the_results": {"notes": ["They are fitted to E = −Σ J e·e over pairs of unit vectors, so a positive J favours parallel spins. There are 7 couplings, out to 7.1 Å, which take in those of longer bonds. The fit misses the energies by 0.27 meV per spin, where those energies span 150 meV per spin.", "All of one atom's couplings add up to: Mn +145 meV. In such a sum each counts as positive where it favours this order. In the model, parallel spins lie 151 meV per spin above this order, with the structure held.", "In the model this order is stable against every small turn, so no spiral, canting or other order lies lower.", "In one direction its order has next to no stiffness, since its layers or chains are hardly coupled or since couplings cancel, and a lone layer or chain of such spins never quite orders. So the Monte Carlo's figure is only an estimate: the temperature at which the order spreads across the finite sample that was simulated, or across one of its layers. Whether and where the real crystal orders would depend on its anisotropy and on quantum fluctuations, which are left out.", "The magnons are from linear spin-wave theory without anisotropy. The long waves' speed in the slowest direction couldn't be settled.", "The remaining notes are on the crystal's structure and ground state.", "Without a U, the gap in r²SCAN of a compound with moments on an open d shell can be several times too narrow."]}, "run_times": {"this_property": ["r²SCAN single point, 11 runs (32 atoms, spin-polarised): from 11 s to 23 s (both of those: 18 k-points) on 16 vCPUs, summing to 3.0 min.", "r²SCAN single point, 4 runs (16 atoms, 30 k-points, spin-polarised): 20 to 30 s each on 4 vCPUs (Intel Xeon), summing to 99 s.", "UppASD, classical Heisenberg Monte Carlo temperature scan with the model's ground state and spin waves (8 spins and 72 couplings per cell, supercells of some thousands of spins): 53 s on 16 vCPUs (AMD EPYC).", "Together these used 69 vCPU-minutes."]}}